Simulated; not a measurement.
{"formula": "PbNp(PO4)2", "space_group": "R-3", "property": "effective masses", "method": {"name": "r²SCAN without spin–orbit coupling or phonons, as the bare bands' conductivity masses, averaged over each edge's carriers at 300 K", "program": "The DFT code and BoltzTraP2 26.3.1"}, "notes": ["A carrier's mass is the harmonic mean over directions.", "The distance to the next band is the least at one k-point, among the states within 0.1 eV of the edge.", "A density-of-states mass is that of one band with both spins which would hold as many carriers.", "The moments are held in their order, which a real crystal may have lost at 300 K. Another order, even of nearly the same energy, can halve or double a heavy mass.", "Values are capped at 50 mₑ. A heavier mass is only rough, and the interpolation's noise can make it far too light.", "In reality an actinide's 5f bands are much changed by spin–orbit coupling and by correlation, which are left out, so the figures for any edge that is made of them are only a rough guide.", "Coordinates of k are in the reciprocal axes of the conventional cell.", "The remaining notes are on the crystal's structure and ground state.", "A partly filled 5f shell has several states in r²SCAN, and a calculation can end in one that is up to 0.1 eV per atom above the lowest, with another gap and another ranking of the magnetic orders.", "The ground state's moments on neptunium are the spins alone, without the orbital moments that spin–orbit coupling brings. The real moments on neptunium, and their order, may be quite different, or they may vanish.", "r²SCAN puts the filled 5f levels of neptunium too high and the empty ones too low, so the real gap may be much wider than r²SCAN's, as it was by 1.5 to 2 eV in our tests of three dioxides.", "r²SCAN can choose the wrong magnetic order, or give one to a crystal that really has none."], "caution": "Some of these results are doubtful; see the notes after them.", "values": {"electron_mass_mₑ": 20, "electron_masses_by_direction_mₑ": {"in the ab plane": 36, "along c": 10}, "electron_density_of_states_mass_mₑ": 7.9, "effective_density_of_conduction_states_at_300_K_per_cm3": 5.6e+20, "conduction_bottom_at": "Γ", "distance_to_the_next_conduction_band_of_its_spin_eV": 0.06, "distance_to_the_conduction_bottom_of_the_other_spin_eV": 0.39, "hole_mass_mₑ": 25, "hole_masses_by_direction_mₑ": {"in the ab plane": 20, "along c": "over 50"}, "hole_density_of_states_mass_mₑ": 16, "effective_density_of_valence_states_at_300_K_per_cm3": 1.6e+21, "valence_top_at": "zone-boundary point k = (0.5, 0, 0.5)", "distance_to_the_next_valence_band_of_its_spin_eV": 0.0, "distance_to_the_valence_top_of_the_other_spin_eV": 1.22}, "structure": {"cell": {"a": 4.964, "c": 22.294}, "sites": [["Pb", "3a", 0, 0, 0], ["Np", "3b", 0, 0, 0.5], ["P", "6c", 0, 0, 0.2527], ["O", "6c", 0, 0, 0.3204], ["O", "18f", -0.008, 0.2883, 0.2281]], "relaxed_in": "r²SCAN", "starting_structure": "a calculated one from the Alexandria database"}, "ground_state": {"method": "r²SCAN", "program": "dft", "energy_above_hull_meV_per_atom": 18, "magnetic_order": "ferromagnetic", "kind_of_order_is_decided_in_this_method": false}, "notes_on_the_results": {"notes": ["Holes, whose edge lies at the zone-boundary point k = (0.5, 0, 0.5): 20.3 mₑ in the ab plane and 53 along c, with a harmonic mean of 25.5. Their density-of-states mass, that of one band with both spins which would hold as many carriers as all their valleys do, is 15.7 mₑ. At the edge's own wavevector, the next band of its spin lies 0.11 eV lower. Among the states within 0.1 eV of the edge, that vertical distance falls to zero. The other spin's edge lies about 1.22 eV lower.", "The gap of these bands, 1.87 eV, is well under HSE06's, 3.99, so their edges may be other states than the real ones, or have other shapes.", "The remaining notes are on the crystal's structure and ground state.", "The magnetic order is undecided, since the lowest states are too close to rank with confidence.", "The gap depends on the order: in r²SCAN and on the same k-points, another state, with opposed spins and no net moment, has a gap that is 0.07 eV wider."], "on_the_method": {"known_error": "We have no test on magnets or on bands as narrow as its electrons' and holes', whose masses depend strongly on the functional, and whose real carriers often hop as small polarons."}}, "run_times": {"this_property": ["r²SCAN single point with band energies, 4 runs (12 atoms, 256 k-points, spin-polarised): from 28 s to 41 s (both of those: bands at 320 k-points) on 16 vCPUs, summing to 2.2 min.", "BoltzTraP2, band interpolation and Boltzmann transport (12 atoms, 8 bands, 200 irreducible k-points): 5 s on 4 vCPUs (AMD EPYC).", "Together these used 35 vCPU-minutes."]}}